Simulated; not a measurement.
{"what": "the Ti 2p, Hf 4f and O 1s XPS lines at a defect", "defect": "interstitial H", "place": "1.6 Å from the electrode's outer plane at interface 1", "stack": "amorphous HfO₂ between TiN(001) electrodes", "series": ["XPS lines: Interstitial H, in a stack of amorphous HfO₂ between TiN(001) electrodes, by its depth", "XPS lines: Interstitials at interface 1, in a stack of amorphous HfO₂ between TiN(001) electrodes, by the element", "XPS lines: Interstitial H at the interface, for amorphous HfO₂ between electrodes, by the electrode"], "model": "The clean cell has 289 atoms and an area of 116 Å², with sides of 10.8 and 10.8 Å. It repeats the electrode and the oxide with no vacuum, so it's a shorted capacitor with two interfaces, whose outer planes of metal are 18.8 Å apart. The electrode is 5 atomic planes of rock-salt TiN(001). It has r²SCAN's lattice. The oxide has its exact formula, with no further oxygen for the electrode. So thin a glass lies partly in layers along the electrodes. The learned potential PET-MAD melted the oxide and cooled it over 19 ps to its bulk's density, with springs that kept the electrode whole and the layers from mixing. r²SCAN took the lowest of 3 such stacks, tried 14 local disturbances on it (none of the last round lowered it by over 0.06 eV), and relaxed its atoms and period. It is one model, and a real interface has many structures. A barrier comes from a straight line through the oxide's inner potentials, extended towards the metal, though in a glass they can bend. ", "method": "XPS binding energies by ΔSCF in VASP 6.6.1, with plane waves to 420 eV and PAW potentials, in the meta-GGA r²SCAN, the meta-GGA LAK and the GGA PBEsol, each self-consistent. A binding energy is the total energy with one core electron taken from one atom, less the ground state's, with the atoms held. The valence electrons relax about the hole. The hole is spherical and has no spin, and the other core electrons are frozen, so there are no multiplets, spin–orbit splittings, satellites or widths. The structures were relaxed beforehand in our DFT code's r²SCAN. The runs have the one k-point (¼, ¼, 0), 0.2 eV of Gaussian smearing and no spin. The electron goes to the Fermi level, so the cell stays neutral. The hole's periodic images are removed by this study's own model of a Gaussian charge between grounded plates, with the oxide's calculated optical permittivity. The metal's electrons screen the hole, partly on its own atom, whose gain is counted in the bands within about 1 eV of the Fermi level. Holes are made only in the metal and within about 5.5 Å of it, since in so small a cell a further one and its images can pull the oxide's conduction band down to the Fermi level. The defect has the lowest form that a search found near its site, from starts that were built by rule or proposed by learned potentials. It's named as it was built, and its bonds show what it became. Only a few of the added and near atoms have a hole. Most near ones were picked for a bond to an added atom or for the largest change of their potential in our DFT code, so they aren't typical. The Fermi level sets its charge. Its own images are removed by that model too, with the static permittivity and a charge that is fitted to the far atoms' levels. The PAW files are H, Hf_sv_GW, N, O and Ti_sv. Where mixing didn't settle, a run went on by direct minimisation, and any error from FEXCP is that first try's.", "known_errors": "Against measurements, this study's HSE06 values (r²SCAN's at metals) were off on average by 0.32 eV (28.4%) in 55 shifts of atoms at interfaces or defects (with the right sign in 50 of the 51 of 0.3 eV or more), 0.33 eV (12.1%) in 16 shifts between layers (with the right sign in 16 of the 16 of 0.3 eV or more) and 0.42 eV (42% of a typical shift of 1 eV) in 38 lines counted from another element's or from a metal's Fermi level. Our marks are 25% with nine right signs in ten for each of the first two groups, and 0.5 eV for the third. By those, the first misses. Without GeO₂'s values, whose miss led us to change Ge's PAW file, the first group was 0.29 eV (26.6%) off, and the first misses. 49 more measured values have no calculated one. A measured peak's assignment to a bonding is itself often inferred, and some were measured on another shell, as Ga's and Ge's 3d. Of the shifts in the first two groups, O's 12 were 0.50 eV (32.1%) off. As a test of the frozen core, HSE06's shifts between gas molecules were set against all-electron ΔSCF in PySCF: Ti 2p was, in one shift, 0.29 eV (7%) too large; Hf 4f was, on average over 3 shifts, 0.29 eV (21%) too large; O 1s was, on average over 15 shifts, 0.02 eV (1%) off. The oxide's binding energies include this model's interface dipole, and are probably too high: against 18 measurements, such stacks' barriers for electrons in our DFT code's HSE06 were 0.8 eV off on average (25%) with oxidised interfaces and 1.3 eV (42%) with stoichiometric ones, mostly too low. In r²SCAN, in two stacks on Ru, a 4 × 4 mesh of k-points lowered the metal's line by 0.12 to 0.13 eV, which can be most of a metal atom's shift, and six of the oxide's by up to 0.06 eV (6% of a shift of 1 eV). In four stacks, twice the area moved eight of the oxide's lines by −0.07 to +0.12 eV. It raised most those whose hole draws part of an electron into the oxide, as happens where the barrier is low. ", "notes": ["With the defect, O144 lies 1.4 Å from its own site in the clean stack; 13 bonds beyond the defect's own atoms have formed or broken, so the changes include a rearrangement of the stack.", "No value is given where the hole and its periodic images pull an empty level of the oxide down to the Fermi level, and so draw electrons from the metal, which sudden photoemission need not do. That is so in r²SCAN, LAK and PBEsol for Hf245 in the clean stack, Hf204 in the clean stack and Hf162 in the clean stack.", "A hole within 3.5 Å of the metal can take much of an electron from it. Its value is then that of this well-screened state, which lies up to about 1 eV under the poorly screened one, may hold only part of the line's intensity, and doesn't count in a mean line. That is so in r²SCAN, LAK and PBEsol for Hf266 in the clean stack, Hf229 in the clean stack, Hf266 with the defect and Hf229 with the defect."], "conventions": "A shift is positive where the binding energy is higher, and counts from a layer's mean line in the clean stack: Ti 2p from that of the electrode and Hf 4f and O 1s from that of the amorphous HfO₂. A mean line is that of the layer's regular inner atoms, with their mean initial state and the mean screening of up to three of them. In the oxide they are those 3 to 5.5 Å from the metal, which screens them more than it would a thick film, and so unevenly that this zero is uncertain by a few tenths of an eV. A shift's initial-state part is that of the core's Kohn–Sham level in the ground state, and its final-state part is the rest, which comes from how the hole is screened. Each binding energy is calculated as a difference from the same line in a gas, and put on an absolute scale by the measured Ti 2p₃/₂ at 465.4 eV in TiCl₄ (as given in Kahk, Faraday Discuss., 236, 364, 2022) and O 1s at 539.9 eV in H₂O (as given in Huang, J. Chem. Theory Comput., 20, 7990, 2024). A shift uses no measured value. Bader charges are our DFT code's, in r²SCAN, without the hole. Atoms keep their numbers in the clean stack. A depth counts from the plane that divides two layers, which an interface's own atoms can lie on either side of. Added atoms follow the last. A change is an atom's binding energy with the defect, less its own in the clean stack. Places in Å count from the defect's centre, with z across the layers.", "mean_lines_of_the_clean_stack": [{"line": "Ti 2p", "layer": "electrode", "inner_atoms": 13, "of_which_a_hole_counts_in_the_mean": 1, "shift_eV": "the zero", "Ti 2p₃/₂ binding energy from the Fermi level, eV": {"r²SCAN": 455.18, "LAK": 455.05, "PBEsol": 455.61}, "standard_deviation_of_their_initial_state_shifts_in_PBEsol_eV": 0.03}, {"line": "Hf 4f", "layer": "amorphous HfO₂", "inner_atoms": 13, "of_which_a_hole_counts_in_the_mean": 0, "shift_eV": "the zero", "standard_deviation_of_their_initial_state_shifts_in_PBEsol_eV": 0.35}, {"line": "O 1s", "layer": "amorphous HfO₂", "inner_atoms": 30, "of_which_a_hole_counts_in_the_mean": 3, "shift_eV": "the zero", "O 1s binding energy from the Fermi level, eV": {"r²SCAN": 531.38, "LAK": 531.43, "PBEsol": 531.34}, "standard_deviation_of_their_initial_state_shifts_in_PBEsol_eV": 0.25, "part of the line that is screening by the other layers, in the continuum model, eV": -0.3}], "the_same_atoms_in_the_clean_stack": [{"atom": "Ti125", "place": "in the electrode's outer plane at interface 1", "bonds_angstrom": {"N91": 2.072, "N114": 2.084, "N113": 2.102, "N122": 2.148, "N121": 2.16, "O144": 2.195}, "bader_charge": 1.83, "Ti 2p shift, eV": {"r²SCAN": -0.01, "LAK": -0.01, "PBEsol": -0.01}, "parts_of_PBEsol's_shift_eV": {"initial_state": 0.01, "final_state": -0.02}, "Ti 2p₃/₂ binding energy from the Fermi level, eV": {"r²SCAN": 455.17, "LAK": 455.04, "PBEsol": 455.6}}, {"atom": "Hf266", "place": "2.3 Å into the amorphous HfO₂ from the electrode's outer plane at interface 1", "bonds_angstrom": {"O144": 2.022, "O193": 2.03, "O184": 2.106, "O246": 2.114, "O270": 2.135, "N114": 2.195}, "bader_charge": 2.63, "Hf 4f binding energy from the Fermi level, less that of gaseous HfF₄ from the vacuum, eV": {"r²SCAN": -9.03, "LAK": -8.86, "PBEsol": -9.04}, "its_gain_of_electrons_with_the_hole_in_r²SCAN": 0.49}, {"atom": "Hf229", "place": "2.3 Å into the amorphous HfO₂ from the electrode's outer plane at interface 1", "bonds_angstrom": {"O144": 1.967, "O289": 2.099, "O182": 2.099, "N121": 2.171, "O186": 2.172, "O278": 2.189}, "bader_charge": 2.61, "Hf 4f binding energy from the Fermi level, less that of gaseous HfF₄ from the vacuum, eV": {"r²SCAN": -8.81, "LAK": -8.65, "PBEsol": -8.81}, "its_gain_of_electrons_with_the_hole_in_r²SCAN": 0.54}, {"atom": "O144", "place": "2.1 Å into the amorphous HfO₂ from the electrode's outer plane at interface 1", "bonds_angstrom": {"Hf229": 1.967, "Hf266": 2.022, "Ti125": 2.195}, "bond_angles_degrees": [92, 95, 173], "bader_charge": -1.34, "O 1s shift, eV": {"r²SCAN": -0.24, "LAK": -0.25, "PBEsol": -0.21}, "parts_of_PBEsol's_shift_eV": {"initial_state": 0.02, "final_state": -0.23}, "O 1s binding energy from the Fermi level, eV": {"r²SCAN": 531.14, "LAK": 531.18, "PBEsol": 531.13}, "its_gain_of_electrons_with_the_hole_in_r²SCAN": 0.0}], "with_the_defect": [{"place": "1.6 Å into the amorphous HfO₂ from the electrode's outer plane at interface 1", "new_bonds_angstrom": {"Ti125–H290": 1.76, "O144–Hf224": 2.04, "O148–Hf195": 2.07, "O153–Hf224": 2.31, "O182–Hf189": 2.38, "O207–Hf219": 2.41, "O208–Hf222": 2.79, "O223–Hf224": 2.01, "Hf229–H290": 1.99, "O255–Hf281": 2.49, "Hf266–H290": 2.14}, "broken_bonds_angstrom": {"Ti125–O144": 3.7, "O148–Hf224": 3.43, "O182–Hf224": 3.18, "Hf195–O242": 3.15, "O201–Hf224": 3.45}, "atoms_with_a_hole": [{"atom": "Ti125", "which": "bonded to the added H", "place": "in the electrode's outer plane at interface 1", "bonds_angstrom": {"H290": 1.764, "N91": 2.027, "N114": 2.08, "N113": 2.116, "N121": 2.124, "N122": 2.147}, "bader_charge": 1.79, "Ti 2p shift, eV": {"r²SCAN": -0.28, "LAK": -0.28, "PBEsol": -0.3}, "parts_of_PBEsol's_shift_eV": {"initial_state": -0.4, "final_state": 0.1}, "Ti 2p₃/₂ binding energy from the Fermi level, eV": {"r²SCAN": 454.9, "LAK": 454.78, "PBEsol": 455.31}, "change_eV": {"r²SCAN": -0.27, "LAK": -0.26, "PBEsol": -0.29}, "parts_of_PBEsol's_change_eV": {"initial_state": -0.42, "final_state": 0.13}}, {"atom": "Hf266", "which": "bonded to the added H", "place": "2.5 Å into the amorphous HfO₂ from the electrode's outer plane at interface 1", "bonds_angstrom": {"O193": 2.024, "O184": 2.099, "O144": 2.135, "H290": 2.141, "O270": 2.165, "O246": 2.208, "N114": 2.421}, "bader_charge": 2.67, "Hf 4f binding energy from the Fermi level, less that of gaseous HfF₄ from the vacuum, eV": {"r²SCAN": -8.16, "LAK": -7.99, "PBEsol": -8.22}, "its_gain_of_electrons_with_the_hole_in_r²SCAN": 0.48, "change_eV": {"r²SCAN": 0.87, "LAK": 0.86, "PBEsol": 0.83}, "parts_of_PBEsol's_change_eV": {"initial_state": 0.68, "final_state": 0.15}}, {"atom": "Hf229", "which": "bonded to the added H", "place": "2.4 Å into the amorphous HfO₂ from the electrode's outer plane at interface 1", "bonds_angstrom": {"H290": 1.989, "O182": 2.066, "O289": 2.102, "O144": 2.119, "O186": 2.183, "O278": 2.31, "N121": 2.336}, "bader_charge": 2.62, "Hf 4f binding energy from the Fermi level, less that of gaseous HfF₄ from the vacuum, eV": {"r²SCAN": -8.36, "LAK": -8.21, "PBEsol": -8.37}, "its_gain_of_electrons_with_the_hole_in_r²SCAN": 0.58, "change_eV": {"r²SCAN": 0.44, "LAK": 0.44, "PBEsol": 0.44}, "parts_of_PBEsol's_change_eV": {"initial_state": 0.42, "final_state": 0.02}}, {"atom": "O144", "which": "2.0 Å from the defect's centre", "place": "3.5 Å into the amorphous HfO₂ from the electrode's outer plane at interface 1", "bonds_angstrom": {"Hf224": 2.043, "Hf229": 2.119, "Hf266": 2.135}, "bond_angles_degrees": [109, 119, 132], "bader_charge": -1.33, "O 1s shift, eV": {"r²SCAN": -0.32, "LAK": -0.34, "PBEsol": -0.28}, "parts_of_PBEsol's_shift_eV": {"initial_state": -0.27, "final_state": -0.01}, "O 1s binding energy from the Fermi level, eV": {"r²SCAN": 531.06, "LAK": 531.09, "PBEsol": 531.06}, "its_gain_of_electrons_with_the_hole_in_r²SCAN": 0.0, "change_eV": {"r²SCAN": -0.08, "LAK": -0.09, "PBEsol": -0.07}, "parts_of_PBEsol's_change_eV": {"initial_state": -0.29, "final_state": 0.22}}], "near_atoms_angstrom": {"H290": [0.0, 0.0, 0.0], "Ti125": [0.27, 0.02, -1.74], "Hf229": [0.67, -1.68, 0.83], "O144": [0.6, 0.12, 1.94], "Hf266": [0.04, 1.92, 0.94], "N122": [-1.82, -0.43, -1.62], "N114": [-0.12, 2.04, -1.47], "N121": [0.69, -2.05, -1.48], "O184": [-2.02, 1.84, 0.54], "N113": [2.36, 0.37, -1.66], "O186": [-1.28, -2.62, 0.53], "O193": [1.94, 2.39, 0.41], "Ti126": [-2.21, 1.63, -1.53], "Ti129": [-1.4, -2.45, -1.61], "O289": [2.75, -1.83, 0.54], "Ti118": [1.91, 2.46, -1.67], "Ti124": [2.78, -1.7, -1.62]}, "PBEsol's initial-state changes of the near atoms' lines, with no hole, eV": {"Ti125 2p": -0.42, "Hf229 4f": 0.42, "O144 1s": -0.29, "Hf266 4f": 0.68, "N122 1s": 0.0, "N114 1s": -0.11, "N121 1s": -0.09, "O184 1s": 0.1, "N113 1s": 0.04, "O186 1s": -0.12, "O193 1s": 0.14, "Ti126 2p": 0.03, "Ti129 2p": 0.06, "O289 1s": 0.08, "Ti118 2p": 0.04, "Ti124 2p": 0.06}}], "agreement_of_the_functionals_on_the_changes": {"margin": 0.1, "all methods": {"on_each_atom's_sign": {"agree": 3, "disagree": 0, "too_close_to_tell": 1}, "on_each_pair's_order": {"agree": 6, "disagree": 0}}, "LAK against r²SCAN": {"on_each_atom's_sign": {"agree": 3, "disagree": 0, "too_close_to_tell": 1}, "on_each_pair's_order": {"agree": 6, "disagree": 0}, "mean_difference": -0.0025, "mean_absolute_difference_as_percent_of_the_mean_size": 1.8, "mean_absolute_difference_in_changes_between_atoms_as_percent_of_their_mean_size": 1.8}, "PBEsol against r²SCAN": {"on_each_atom's_sign": {"agree": 3, "disagree": 0, "too_close_to_tell": 1}, "on_each_pair's_order": {"agree": 6, "disagree": 0}, "mean_difference": -0.0125, "mean_absolute_difference_as_percent_of_the_mean_size": 4.2, "mean_absolute_difference_in_changes_between_atoms_as_percent_of_their_mean_size": 4.3}}, "median minutes for one hole on 32 CPUs, with each functional starting from the last one's orbitals": {"PBEsol": 15.2, "r²SCAN": 12.6, "LAK": 12.1}, "run_times": ["single points of the ground state in VASP, in PBEsol, then r²SCAN, then LAK, 2 runs (289 to 290 atoms): 1,468 to 1,780 s each on 32 vCPUs (AMD EPYC, Intel Xeon).", "single points with a core hole in VASP, in PBEsol, then r²SCAN, then LAK, 15 runs (289 to 290 atoms): 1,462 to 6,157 s each on 32 vCPUs (AMD EPYC, Intel Xeon)."]}